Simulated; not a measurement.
{"title": "Diffusion of W through Ti₅Si₃, by Ti vacancies", "series": ["Guests in Ti₅Si₃, on the Ti site", "W in silicides, on a metal's site"], "method": "Plane-wave PAW DFT in our DFT code, in a neutral periodic cell of the ideal crystal, of fixed size, at 0 K, with no zero-point energy or spin–orbit coupling. The learned potential PET-OMat-S 1.0 proposed starting structures, and gives none of the values. r²SCAN relaxed them with quicker settings: a 2×2×2 k-mesh, a smearing of 0.2 eV, coarser grids, larger cores for a host's late metals, and plane waves that fade out around 390 eV. r²SCAN's energies are single points at those structures, on a 5×5×5 mesh (interpolated from a coarser one) with that cutoff at 390 eV and a search for lower electronic and magnetic states, and are extrapolated from a smearing of 0.1 eV to none. PBEsol, RPBE and optB86b-vdW gave single points on the coarse mesh, with spin only where r²SCAN has moments and with those structures stretched to each one's own lattice, and take r²SCAN's correction for the mesh.", "search": "The potential found 26 forms and tried 109 paths between them. r²SCAN then made 16 relaxations, screened the saddles that could matter by single points, and made 6 climbing-image elastic bands, from bent starts. No saddle's vibrations were calculated. The search allows one vacancy, within 5.7 Å of the guest, and at most one host atom on a wrong site, so it leaves out clusters of vacancies. This is diffusion through the perfect lattice, while in a real film grain boundaries are often much faster.", "definitions": "The migration barrier is the highest saddle of the lowest path found on which the guest can travel without end, over the defect's lowest form. The pair has to travel as a whole, so the vacancy must also get round the guest, or leave it and come back. A binding energy is positive where the two attract. The activation energies are the highest saddle over the lone guest on its site, with and without the cost of making the vacancy, and hold at low temperature while few guests are paired. But where a vacancy costs less than the binding energy, most guests on these sites are paired in equilibrium, so the one with equilibrium vacancies counts from the pair, and equals the migration barrier. Clusters aren't allowed for. A guest that prefers another sort of site has to pay that difference too. A removed host atom goes to a reservoir at either of two limits. Each is where the host meets that pure element (hexagonal close-packed Ti; diamond-cubic Si) or, if that comes first, where the other element's vacancies cost nothing. Each method has its own limits, which are named as in r²SCAN. These are outer bounds, which ignore antisites, the host's other compounds and any that the guest would form. A relaxation volume is by how much the defect would swell the crystal at a fixed shape (which the bulk modulus also assumes), and directions are on the conventional cell's three axes.", "known_errors": "Against measurements, the main method's activation energies with equilibrium vacancies, taken at a pure element's chemical potential or midway between the two and not at these records' narrower limits, were 51% off on average (2.25 eV, and at worst 101% too high, for Mo in MoSi₂) for 10 cases in TiC, ZrC, NbC, NiAl, MoSi₂, TiSi₂, CoSi₂ and TiN, and 9 were too high. That misses our mark for the values. The other functionals erred alike. The cell's size and the search's limits explain a part. The rest, which wasn't tested, is probably that real samples are off stoichiometry, and diffuse by clusters of defects or along boundaries. So diffusion in a real film may be many decades faster. The barrier wasn't checked apart from the other terms. In tests, a final mesh 1.6 times as dense moved 9 barriers by 0.01 eV on average (0.4% of their size, and 0.03 eV at most), and 21 vacancies' formation energies by 0.03 eV on average (1.4% of their size, and 0.13 eV at most). Cells of twice the size moved 14 barriers by 0.09 eV on average (3.0% of their size, and 0.39 eV at most), and 12 vacancies' formation energies by 0.07 eV on average (2.3% of their size, and 0.29 eV at most). VASP in our DFT code's place moved 7 barriers by 0.01 eV on average (0.3% of their size, and 0.02 eV at most), and 4 vacancies' formation energies by 0.01 eV on average (0.3% of their size, and 0.02 eV at most). The search can miss a lower path or form. Of 53 routes that a test searched again, twice as hard and with other potentials, 4 ended with a saddle or a resting form over 0.1 eV lower, and 2 with one that much higher, by up to 23% of the barrier. Binding energies are less sure in proportion. The denser mesh moved 7 of them by 0.03 eV on average (9% of their size, and 0.06 eV at most), and the larger cells moved 10 by 0.04 eV (10%, and 0.14 eV at most).", "host": {"name": "Ti₅Si₃", "structure": "Mn₅Si₃ type", "space_group": "P6_3/mcm (193)", "r²SCAN lattice constants, Å": [7.444, 7.444, 5.113], "r²SCAN bulk modulus, GPa": 148, "supercell": "144 sites, at least 12.89 Å from their images", "formation energy, eV per atom": {"r²SCAN": -0.81, "PBEsol": -0.84, "RPBE": -0.75, "optB86b-vdW": -0.78}, "r²SCAN chemical potentials, in eV from the pure elements'": {"Ti-rich": {"Ti": 0.0, "Si": -2.17}, "Si-rich": {"Ti": -1.3, "Si": 0.0}}}, "values": {"migration barrier, eV": {"r²SCAN": 3.2, "PBEsol": 3.11, "RPBE": 2.91, "optB86b-vdW": 3.04}, "vacancy's formation energy, eV": {"against pure Ti": {"r²SCAN": 2.87, "PBEsol": 3.0, "RPBE": 2.67, "optB86b-vdW": 2.82}, "Ti-rich": {"r²SCAN": 2.87, "PBEsol": 3.0, "RPBE": 2.67, "optB86b-vdW": 2.82}, "Si-rich": {"r²SCAN": 1.56, "PBEsol": 1.66, "RPBE": 1.47, "optB86b-vdW": 1.58}}, "activation energy with equilibrium vacancies, eV": {"Ti-rich": {"r²SCAN": 6.01, "PBEsol": 6.06, "RPBE": 5.53, "optB86b-vdW": 5.82}, "Si-rich": {"r²SCAN": 4.71, "PBEsol": 4.72, "RPBE": 4.33, "optB86b-vdW": 4.58}}, "binding energy of the lowest pair, eV": {"r²SCAN": 0.05, "PBEsol": 0.05, "RPBE": 0.05, "optB86b-vdW": 0.04}, "activation energy at a fixed concentration of vacancies, eV": {"r²SCAN": 3.15, "PBEsol": 3.06, "RPBE": 2.86, "optB86b-vdW": 3.0}, "the path's highest hop that moves the guest": {"in which": "the guest moves 2.38 Å", "its top over the lowest pair, eV": {"r²SCAN": 3.15, "PBEsol": 2.9, "RPBE": 2.84, "optB86b-vdW": 2.84}}, "directions": "That barrier is for travel along [0 0 1] or any equivalent. A vacancy that goes further than 5.7 Å from the guest wasn't tried, and might open more directions at that barrier.", "migration barrier in all three dimensions (an upper bound), eV": {"r²SCAN": 4.58, "PBEsol": 4.38, "RPBE": 4.13, "optB86b-vdW": 4.24}, "agreement": "r²SCAN, PBEsol, RPBE and optB86b-vdW put the migration barrier from 2.91 to 3.20 eV, a spread of 9% of r²SCAN's value."}, "rates": {"about": "Each is log₁₀ of a rate in s⁻¹, as ν exp(−E/kT) with that functional's energy. ν is 5.7 THz, the frequency in a sine-shaped well of the limiting hop's r²SCAN height, length and mass. That leaves out the entropy and the number of equivalent hops, which can add two or more decades, and an error of 0.1 eV is 0.75 decades at 400 °C.", "one pair's passages over the highest saddle": {"100 °C": {"r²SCAN": -30.4, "PBEsol": -29.2, "RPBE": -26.5, "optB86b-vdW": -28.3}, "400 °C": {"r²SCAN": -11.2, "PBEsol": -10.5, "RPBE": -9.0, "optB86b-vdW": -10.0}, "800 °C": {"r²SCAN": -2.2, "PBEsol": -1.8, "RPBE": -0.9, "optB86b-vdW": -1.5}}}, "the lowest form, in r²SCAN": {"form": "The guest is on a site of Ti, 0.03 Å from its centre. Empty site: Ti (4.3 Å from the guest).", "guest's nearest atoms' distances, Å": {"Ti": [2.56, 2.56, 3.09, 3.09, 3.1, 3.1, 3.14, 3.14], "Si": [2.6, 2.6, 2.61, 2.61, 2.62, 2.62]}, "guest's moment, μB": 0.0, "relaxation volume, Å³": -7.2, "atoms around the guest (x y z from it, Å)": "Ti -0.02 0.02 -2.55; Ti -0.03 0.01 2.56; Si 1.45 -1.76 1.24; Si 2.25 -0.38 -1.24; Si -1.49 -1.75 -1.24; Si 0.77 2.16 1.24; Si -0.82 2.16 -1.24; Si -2.28 -0.37 1.24; Ti 0.89 -2.67 -1.28; Ti 2.76 0.56 1.28; Ti 1.84 2.15 -1.28; Ti -0.95 -2.67 1.28; Ti -1.89 2.16 1.28; Ti -2.82 0.55 -1.28"}, "the highest saddle, in r²SCAN": {"on a hop in which": "an atom of Ti moves 3.11 Å", "that atom's nearest atoms' distances, Å": {"Si": [2.38, 2.42, 2.44], "Ti": [2.65, 2.66]}, "guest's nearest atoms' distances, Å": {"Ti": [2.56, 2.56, 3.1, 3.11, 3.11, 3.12, 3.12, 3.14], "Si": [2.58, 2.6, 2.6, 2.61, 2.61, 2.62]}, "guest's moment, μB": 0.0, "relaxation volume, Å³": 1.3, "atoms around the guest (x y z from it, Å)": "Ti -0.01 -0.01 2.56; Ti -0.04 0.03 -2.56; Si -1.48 -1.74 -1.18; Si -0.81 2.15 -1.22; Si 0.79 2.14 1.26; Si 1.45 -1.77 1.25; Si 2.25 -0.41 -1.26; Si -2.26 -0.41 1.26; Ti 1.86 2.13 -1.26; Ti 2.78 0.53 1.29; Ti 0.90 -2.71 -1.23; Ti -2.81 0.56 -1.22; Ti -1.87 2.13 1.30; Ti -0.94 -2.70 1.30"}, "path": {"about": "Energies here are r²SCAN's with the quicker settings, over form A, which is the lowest with the final ones. These hops can be repeated without end, and each round advances the guest by 2.56 Å along [0 0 1] on average.", "forms": {"A": {"energy, eV": 0.0, "form": "The guest is on a site of Ti, 0.03 Å from its centre. Empty site: Ti (4.3 Å from the guest)."}, "B": {"energy, eV": 0.02, "form": "The guest is on a site of Ti, 0.04 Å from its centre. Empty site: Ti (5.1 Å from the guest)."}, "C": {"energy, eV": 0.84, "form": "The guest is on a site of Ti, 0.02 Å from its centre. Empty site: Ti (4.8 Å from the guest)."}, "D": {"energy, eV": 0.86, "form": "The guest is on a site of Ti, 0.03 Å from its centre. Empty site: Ti (3.1 Å from the guest)."}, "E": {"energy, eV": 0.2, "form": "The guest is on a site of Ti, 0.09 Å from its centre. Empty site: Ti (2.5 Å from the guest)."}}, "hops": [{"from": "B", "to": "C", "in which": "an atom of Ti moves 3.11 Å", "top, eV": 3.18}, {"from": "C", "to": "D", "in which": "an atom of Ti moves 3.19 Å", "top, eV": 2.98}, {"from": "D", "to": "D", "in which": "an atom of Ti moves 3.15 Å", "top, eV": 2.94}, {"from": "D", "to": "C", "in which": "an atom of Ti moves 3.19 Å", "top, eV": 2.98}, {"from": "C", "to": "B", "in which": "an atom of Ti moves 3.11 Å", "top, eV": 3.18}, {"from": "B", "to": "E", "in which": "an atom of Ti moves 2.32 Å", "top, eV": 1.89}, {"from": "E", "to": "E", "in which": "the guest moves 2.38 Å", "top, eV": 3.13}, {"from": "E", "to": "B", "in which": "an atom of Ti moves 2.32 Å", "top, eV": 1.89}]}, "run_times": ["r²SCAN relaxation of the perfect supercell, in our DFT code (144 atoms): 132 s on 16 vCPUs (AMD EPYC).", "r²SCAN single points at the full cutoff, on the fine mesh with a search for lower electronic states, and on the coarse mesh, in our DFT code, 9 runs (143 to 144 atoms): 1,320 to 4,559 s each on 32 vCPUs (AMD EPYC, Intel Xeon).", "single points in PBEsol, RPBE, optB86b-vdW, in our DFT code, 4 runs (143 to 144 atoms): 230 to 10,717 s each on 8 vCPUs (AMD EPYC, Intel Xeon).", "relaxations of a reference crystal or molecule in each functional, in our DFT code, 8 runs (1 to 16 atoms): 4 to 34 s each on 8 vCPUs (AMD EPYC).", "a search for forms and paths with the learned potential PET-OMat-S 1.0, which only proposes structures (143 atoms): 1,510 s on 8 vCPUs (AMD EPYC).", "a stretch of the search for the lowest path, which is many r²SCAN relaxations and elastic bands, in our DFT code, 7 runs (143 atoms): 984 to 7,820 s each on 16 vCPUs (AMD EPYC, Intel Xeon).", "a search for single sites' forms with the learned potential PET-OMat-S 1.0, which only proposes structures, 2 runs (143 to 144 atoms): 168 to 348 s each on 4 vCPUs (AMD EPYC, Intel Xeon).", "r²SCAN relaxations of one site, in our DFT code, 2 runs (143 to 144 atoms): 692 to 1,267 s each on 8 vCPUs (AMD EPYC)."]}